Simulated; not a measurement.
{"formula": "Hf4Fe2Sn5", "space_group": "P2/m", "property": "Mössbauer parameters", "of": {"nucleus": "119Sn"}, "method": {"name": "r²SCAN", "program": "dft", "known_error": "In our tests its isomer shifts missed 27 measured ones by 0.12 mm/s on average, and its splittings were typically a quarter off, and too large for tin(II)."}, "notes": ["The parameters are for atoms at rest. Velocities are for the γ ray of 23.87 keV. The splitting has the sign of eQVzz, for the excited level's tabulated quadrupole moment Q of −132 mb (Stone, IAEA, INDC(NDS)-0833, 2021). A site's number counts its element's sites in the structure's order.", "The hyperfine field rests on the calculated magnetic order, leaves out its orbital and dipolar parts, and isn't given as a value. At Sb in Pd₂MnSb it was 15% too large (Phys. Rev. C 13, OSTI 7362589).", "The isomer shift is against CaSnO₃ or SnO₂, from the density at the nucleus by a straight line that is fitted to the measured shifts of 27 sites. How well it ranks similar crystals hasn't been tested.", "Spin–orbit coupling is left out, which can move the gradients at and beside Hf and Sn. In our tests it moved some heavy elements' by next to nothing, and Bi's in Bi₂Se₃ by over half.", "The gradients are those of the magnetic state, whose order, uneven filling of the orbitals or slight distortion can give a site a gradient or an asymmetry that the structure's symmetry forbids.", "The remaining notes are on the crystal's structure and ground state.", "r²SCAN puts the magnetic metals Cr, Fe and Co too low in energy beside many of their compounds, so one that has been made can seem unstable, most of all where that element is among its competing phases.", "r²SCAN can give a metal moments that are too large, or that the real one lacks, and can choose the wrong order."], "caution": "The crystal's structure or ground state is in some doubt; see the notes after the results.", "values": {"sites": {"Sn1": {"isomer_shift_mm_per_s": 2.09, "quadrupole_splitting_mm_per_s": -1.61, "Vzz_1e21_V_per_m2": 17.9, "asymmetry": 0.74, "Vzz_axis": "at 22° to its shortest bond (to Sn)", "contact_hyperfine_field_T": null}, "Sn2": {"isomer_shift_mm_per_s": 1.95, "quadrupole_splitting_mm_per_s": 1.28, "Vzz_1e21_V_per_m2": -15.0, "asymmetry": 0.43, "Vzz_axis": "at 14° to its shortest bond (to Fe)", "contact_hyperfine_field_T": null}, "Sn3": {"isomer_shift_mm_per_s": 1.89, "quadrupole_splitting_mm_per_s": 0.96, "Vzz_1e21_V_per_m2": -11.5, "asymmetry": 0.17, "Vzz_axis": "towards a neighbouring Fe", "contact_hyperfine_field_T": null}}, "mean_isomer_shift_mm_per_s": 1.95}, "structure": {"cell": {"a": 7.421, "b": 3.284, "c": 9.171, "beta": 92.77}, "sites": [["Hf", "2m", 0.3028, 0, 0.1504], ["Hf", "2m", 0.2983, 0, 0.5641], ["Fe", "2n", 0.4187, 0.5, 0.3617], ["Sn", "1b", 0, 0.5, 0], ["Sn", "2n", 0.0465, 0.5, 0.3368], ["Sn", "2n", 0.3569, 0.5, 0.8563]], "relaxed_in": "r²SCAN", "starting_structure": "a calculated one from the Alexandria database"}, "ground_state": {"method": "r²SCAN", "program": "dft", "energy_above_hull_meV_per_atom": 103, "magnetic_order": "antiferromagnetic"}, "notes_on_the_results": {"notes": ["At Sn1 the calculation gives a contact hyperfine field of zero.", "At Sn2 the calculation gives a contact hyperfine field of size 2.0 T.", "At Sn3 the calculation gives a contact hyperfine field of size 13.3 T.", "By Löwdin's projections, Sn1's valence shell holds 1.39 s and 2.70 p electrons, of which the p orbital along the axis of Vzz holds 0.75 electrons, and the two across it 0.98 each on average; Sn2's valence shell holds 1.39 s and 2.83 p electrons, of which the p orbital along the axis of Vzz holds 1.06 electrons, and the two across it 0.88 each on average; Sn3's valence shell holds 1.37 s and 2.83 p electrons, of which the p orbital along the axis of Vzz holds 1.01 electrons, and the two across it 0.91 each on average. These counts move charge from anions to cations, so they compare only between sites with like neighbours, and to about 0.03 electron. In our tests such counts followed large changes of a gradient, but not always those of about 10%. In a few test crystals an s electron was worth about +3.6 mm/s of shift, and a p electron −0.4.", "The remaining notes are on the crystal's structure and ground state.", "Against the structure on which the magnetic orders were first compared, the lowest one's relaxation strains the crystal by up to 1.0% and shifts atoms by up to 0.05 Å."]}, "run_times": {"this_property": ["r²SCAN single point with electric field gradients, 2 runs (11 atoms, spin-polarised): 1.9 min (400 k-points) and 7.3 min (840 k-points) on 16 vCPUs.", "r²SCAN single point (11 atoms, 432 k-points, spin-polarised): 5.2 min on 16 vCPUs (Intel Xeon).", "Together these used 3.8 vCPU-hours."]}}